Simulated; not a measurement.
{"formula": "HfZr3Mn8", "space_group": "R3m", "property": "relaxed structure and formation energy", "method": {"name": "r²SCAN", "program": "dft", "known_error": "On magnetic metals in our tests, it missed measured formation enthalpies by 0.08 eV per atom and volumes by 2% on average. Its competing phases and elements may have used any of our builds. Put on one zero, their energies agreed within 0.13 meV per atom in nine of ten, but about one magnetic run in fifty ended in another state."}, "notes": ["A learned potential took the relaxation's first steps, and DFT finished it. No distortion of lower symmetry was looked for, except any that an order of spins or orbitals brings, so the crystal may be unstable against one.", "The values with spin–orbit coupling rest on a further run, with no atom moved and the spins started along c. All the others leave it out.", "The hull is built from a list of measured and predicted phases of these elements, in the same method. Most of those were relaxed by a learned potential and then loosely by DFT, which in a few left the potential's cell as it was.", "In our tests the cohesive energies of 22 transition metals missed by 0.4 eV per atom on average, and a compound carries its elements' errors in proportion.", "The states at the Fermi level are averaged over about 0.1 eV.", "A label such as Zr1 counts that element's sites, in the structure's order.", "The formation energy is relative to hcp Hf, ω-Zr (lower in r²SCAN than its usual form) and antiferromagnetic δ-Mn (lower in r²SCAN than its usual form).", "Our list of phases has no other structure of this formula, so none was compared.", "r²SCAN can give a metal moments that are too large, or that the real one lacks, and can choose the wrong order.", "r²SCAN's large moments on Mn made several metals' volumes over 5% too large in our tests."], "caution": "Some of these results are doubtful; see the notes after them.", "values": {"formation_energy_eV_per_atom": -0.141, "energy_above_hull_meV_per_atom": 35, "cohesive_energy_eV_per_atom": 4.25, "band_gap_eV": 0.0, "states_at_fermi_level_per_eV_per_atom": 0.71, "unenhanced_sommerfeld_coefficient_mJ_per_K2_per_mol_of_atoms": 1.67, "density_g_per_cm3": 7.53, "volume_Å3_per_atom": 16.39, "magnetic_order": "ferrimagnetic", "kind_of_order_is_decided_in_this_method": false, "net_moment_μB_per_formula_unit": 4.69, "formation_energy_with_spin_orbit_eV_per_atom": -0.143, "band_gap_with_spin_orbit_eV": 0.0, "states_at_fermi_level_with_spin_orbit_per_eV_per_atom": 0.71, "dimensions_of_bonding": 3, "is_polar": true, "nearest_neighbours_Å": {"Mn–Mn": 2.57, "Hf–Mn": 3.02, "Zr–Mn": 3.03}, "neighbours": {"Hf": "12 Mn (6 at 3.02, 3 at 3.03 and 3 at 3.05 Å) and 4 Zr (1 at 3.14 and 3 at 3.18 Å)", "Zr1": "12 Mn (9 at 3.03 and 3 at 3.07 Å), 1 Hf at 3.14 Å and 3 Zr at 3.18 Å", "Zr2": "12 Mn (9 at 3.04 and 3 at 3.07 Å) and 4 Zr (1 at 3.17 and 3 at 3.18 Å)", "Zr3": "12 Mn (9 at 3.03 and 3 at 3.04 Å), 1 Zr at 3.17 Å and 3 Hf at 3.18 Å", "Mn1": "6 Mn (3 at 2.57 and 3 at 2.60 Å), 3 Hf at 3.03 Å and 3 Zr at 3.04 Å [icosahedron]", "Mn2": "6 Mn (3 at 2.59 and 3 at 2.62 Å) and 6 Zr (3 at 3.03 and 3 at 3.04 Å) [icosahedron]", "Mn3": "6 Mn at 2.58 to 2.62 Å, 5 Zr (2 at 3.03, 2 at 3.04 and 1 at 3.07 Å) and 1 Hf at 3.05 Å [icosahedron]", "Mn4": "6 Mn (1 at 2.57 and 5 at 2.59 Å), 2 Hf at 3.02 Å and 4 Zr (3 at 3.03 and 1 at 3.07 Å) [icosahedron]"}, "lowest_mixture_of_other_formulas": [{"formula": "ZrMn2", "space_group": "P6_3/mmc", "share_of_atoms": 0.75, "formation_energy_eV_per_atom": -0.171, "structure_is_from": "the Materials Project"}, {"formula": "HfMn2", "space_group": "P6_3/mmc", "share_of_atoms": 0.25, "formation_energy_eV_per_atom": -0.192, "structure_is_from": "the Materials Project"}], "energy_above_that_mixture_meV_per_atom": 35}, "structure": {"cell": {"a": 5.174, "c": 25.456}, "sites": [["Hf", "3a", 0, 0, 0], ["Zr", "3a", 0, 0, 0.1234], ["Zr", "3a", 0, 0, 0.4996], ["Zr", "3a", 0, 0, 0.624], ["Mn", "3a", 0, 0, 0.3123], ["Mn", "3a", 0, 0, 0.8109], ["Mn", "9b", 0.1663, 0.8337, 0.8954], ["Mn", "9b", 0.1667, 0.8333, 0.3944]], "relaxed_in": "r²SCAN", "before_relaxation": {"source": "a calculated one from the Alexandria database", "space_group": "R3m", "cell": {"a": 4.964, "c": 24.273}, "sites": [["Hf", "3a", 0, 0, 0], ["Zr", "3a", 0, 0, 0.1249], ["Zr", "3a", 0, 0, 0.4999], ["Zr", "3a", 0, 0, 0.6252], ["Mn", "3a", 0, 0, 0.3126], ["Mn", "3a", 0, 0, 0.8125], ["Mn", "9b", 0.1662, 0.8338, 0.8963], ["Mn", "9b", 0.1669, 0.8331, 0.3954]]}}, "notes_on_the_results": {"notes": ["The relaxed crystal is itself among the listed phases, one from Alexandria.", "The magnetic order is undecided, since the lowest states are too close to rank with confidence.", "In its magnetic order, a distortion strains the crystal by up to 1.7% and shifts atoms by up to 0.10 Å, which is averaged out in the structure that is given."]}, "run_times": {"relaxation_and_ground_state": ["The learned potential PET-OMat, first guess at the structure, which DFT may not use (12 atoms): 12 s on 4 vCPUs (AMD EPYC).", "r²SCAN single point, 5 runs (12 atoms, spin-polarised): from 64 s (200 k-points, light settings) to 84 s (196 k-points, light settings) on 4 vCPUs (AMD EPYC), summing to 6.3 min.", "r²SCAN relaxation, 14 runs (spin-polarised): from 16 s (12 atoms, 196 k-points, 4 steps) to 2.8 min (24 atoms, 120 k-points, 8 steps) on 16 vCPUs (AMD EPYC), summing to 12 min.", "r²SCAN single point, 19 runs (12 atoms, light settings): from 16 s (196 k-points) to 38 s (196 k-points, spin-polarised) on 4 vCPUs (AMD EPYC), summing to 9.8 min.", "r²SCAN single point, 54 runs (spin-polarised): from 14 s (12 atoms, 196 k-points, light settings) to 84 s (24 atoms, 98 k-points, light settings) on 16 vCPUs (AMD EPYC), summing to 26 min.", "r²SCAN single point with band energies (12 atoms, 480 k-points, bands at 356 k-points, spin-polarised): 99 s on 16 vCPUs (AMD EPYC).", "r²SCAN single point with density of states (12 atoms, 108 k-points, 864-point k-mesh for the density of states, spin-polarised): 34 s on 16 vCPUs (AMD EPYC).", "r²SCAN+SOC single point with density of states (12 atoms, 108 k-points, 864-point k-mesh for the density of states): 2.4 min on 16 vCPUs (AMD EPYC).", "Together these used 13 vCPU-hours."]}}